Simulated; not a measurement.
{"guest": "N", "face": "RhAl(110)", "about": "N on the face and between the atoms under it. That bears on whether it gathers at the face of a growing film of RhAl, or is buried in it. The face was cut from the crystal with a = 2.99 Å, with Al and Rh outermost.", "coverage": "1 N atom in the cell, or 1.3 on each nm²", "method": "Plane-wave PAW DFT in VASP 6.6.1, with its usual datasets at 450 eV. rev-vdW-DF2 made the structures, from the proposals of the learned potential PET-MAD. RPBE, BEEF-vdW and r²SCAN+rVV10 are single points on those, with all lengths scaled to each one's own lattice. The face is an ideal one, in a small cell with no other defect, and energies are electronic unless they say otherwise. The slab is Al36Rh36, 10.7 Å thick with its lowest 24 atoms held, in a cell of 0.76 nm² by 24.1 Å. Its k-mesh is 3×3 for structures and 4×4 shifted for energies, which are extrapolated from a Gaussian smearing of 0.2 eV, and have a dipole correction. The slab's runs have no spin, and each state was tested for a magnet from one start in rev-vdW-DF2. Against rev-vdW-DF2's, lengths are +1.1% in RPBE, +0.7% in BEEF-vdW, -0.5% in r²SCAN+rVV10. A depth is measured from the surface that a ball of radius 4 Å traces as it rolls over the film's nuclei. An atom is on the face where that is negative, shallow down to 2.15 Å, and deep from there to 4.3 Å.", "search": "PET-MAD relaxed 144 starts of the atom, on the face and under it, and found 11 minima that leave the other atoms on their sites. DFT relaxed the lowest few of each zone, and also started in up to three shallow holes where PET-MAD has no minimum. A zone's state is the lowest that ended there. Any structure in which whole planes of the film had slid was set aside, even if lower, since these values are for the unfaulted film. PET-MAD then tried 17 bands between near minima, and 48 pushes of the atom. A top is the highest saddle that DFT converged on the lowest route that was found between two states, and was followed down on both sides. A route may begin at any site on the face whose depth is less than −0.8 Å, since moves along the face are taken to be easier. A lower state or route may exist, and a hop this near the face needn't have the bulk's barrier.", "known_errors": ["Our check against measurements, mostly quoted ones, had only lone atoms in pure metals, with no halogen and only two on a lattice site. It added the interstitials' zero-point energies. For the deepest H's energy against the enthalpy of solution in the bulk, in 14 cases (H), rev-vdW-DF2 was off by a mean 0.11 eV (24% of their mean size), and by 21% in the changes between them, which met our mark. The first figure is 42% in RPBE, 52% in BEEF-vdW and 23% in r²SCAN+rVV10. For the face's state against the deepest, beside the enthalpy of segregation, in 15 cases (C, S, Si and H), rev-vdW-DF2 was off by a mean 0.29 eV (23% of their mean size), and by 56% in the changes between them, which missed our mark. The first figure is 25% in RPBE, 25% in BEEF-vdW and 30% in r²SCAN+rVV10. Those on a lattice site were off by 0.70 eV (50%) and 0.75 eV (79%), against measurements that we had marked beforehand as weak.", "For the barriers against measured ones, most of which are of diffusion in the bulk and were set beside the inner hop's, in 15 cases (C, H, N and O), rev-vdW-DF2 was off by a mean 0.24 eV (18% of their mean size), and by 34% in the changes between them, which missed our mark. The first figure is 17% in RPBE, 19% in BEEF-vdW and 19% in r²SCAN+rVV10.", "In random samples, the differences between a case's states and tops moved by a mean 0.01 eV (1% of their mean size) and at most 0.10 eV, in 174 cases, with two more k-points each way in rev-vdW-DF2. Lone atoms' formation energies then moved by a mean 0.01 eV (1% of their mean size) and at most 0.14 eV, in 171 cases. The Bader charges' grid wasn't tested.", "Our DFT code, a second code with its own datasets, differed on the energies between states and tops by a mean 0.02 eV (1% of their mean size) and at most 0.14 eV, in 122 cases, and in r²SCAN+rVV10 by a mean 0.02 eV (1% of their mean size) and at most 0.15 eV, in 122 cases. It didn't repeat the formation energies.", "On lattice sites, a larger slab moved those differences in rev-vdW-DF2 by a mean 0.11 eV (13% of their mean size) and at most 0.53 eV, in 18 cases, and the formation energies by a mean 0.09 eV (5% of their mean size) and at most 0.59 eV, in 20 cases.", "Between the atoms, a larger slab moved those differences in rev-vdW-DF2 by a mean 0.08 eV (4% of their mean size) and at most 0.37 eV, in 9 cases, and the formation energies by a mean 0.05 eV (4% of their mean size) and at most 0.20 eV, in 9 cases.", "With three times the starts, on the same potential, 1 of 119 states and 1 of 15 tops were new or over 0.05 eV lower."], "states": {"on the face": {"formation_energy_eV": {"from": "NH3 less 3/2 H2, in the gas", "rev-vdW-DF2": 1.07, "RPBE": 1.46, "BEEF-vdW": 1.17, "r²SCAN+rVV10": 1.13, "range": "0.39 eV, 32% of their mean size", "signs": "agree"}, "in_rev-vdW-DF2": {"depth_Å": -0.96, "height_over_the_clean_face's_outermost_atoms_Å": 0.69, "nearest_neighbours_Å": {"Al": [1.82, 1.82], "Rh": [2.26, 2.27]}, "bader_charge_e": -1.65, "largest_move_of_a_film_atom_Å": 0.26, "strain_energy_of_the_film_without_its_guests_on_the_structures_mesh_eV": 0.31, "wavenumbers_cm-1": "236 315 751", "it_and_its_neighbours_Å": "N 0.00 0.00 0.69; Al -0.57 1.63 0.11; Al 0.57 -1.63 0.11; Rh -1.96 -0.69 -0.21; Rh 1.96 0.69 -0.21"}}, "shallow": {"formation_energy_eV": {"from": "NH3 less 3/2 H2, in the gas", "rev-vdW-DF2": 2.5, "RPBE": 3.12, "BEEF-vdW": 2.83, "r²SCAN+rVV10": 2.84, "range": "0.62 eV, 22% of their mean size", "signs": "agree"}, "energy_over_that_on_the_face_eV": {"rev-vdW-DF2": 1.44, "RPBE": 1.66, "BEEF-vdW": 1.66, "r²SCAN+rVV10": 1.71, "range": "0.27 eV, 17% of their mean size", "signs": "agree"}, "in_rev-vdW-DF2": {"depth_Å": 0.67, "height_over_the_clean_face's_outermost_atoms_Å": -0.94, "nearest_neighbours_Å": {"Al": [1.86, 1.88], "Rh": [2.12, 2.12, 2.2, 2.2]}, "bader_charge_e": -1.6, "largest_move_of_a_film_atom_Å": 0.56, "strain_energy_of_the_film_without_its_guests_on_the_structures_mesh_eV": 0.86, "wavenumbers_cm-1": "396 461 663", "it_and_its_neighbours_Å": "N 0.00 0.00 -0.94; Al 1.15 0.41 0.46; Al -1.24 -0.44 -2.28; Rh -0.56 -1.90 -0.17; Rh -1.64 1.11 -0.17; Rh 0.38 1.75 -2.22; Rh 1.40 -1.12 -2.22"}}, "deep": {"formation_energy_eV": {"from": "NH3 less 3/2 H2, in the gas", "rev-vdW-DF2": 3.36, "RPBE": 3.88, "BEEF-vdW": 3.6, "r²SCAN+rVV10": 3.76, "range": "0.52 eV, 14% of their mean size", "signs": "agree"}, "energy_over_that_on_the_face_eV": {"rev-vdW-DF2": 2.29, "RPBE": 2.42, "BEEF-vdW": 2.43, "r²SCAN+rVV10": 2.63, "range": "0.34 eV, 14% of their mean size", "signs": "agree"}, "in_rev-vdW-DF2": {"depth_Å": 2.91, "height_over_the_clean_face's_outermost_atoms_Å": -3.2, "nearest_neighbours_Å": {"Al": [1.82, 1.82], "Rh": [2.14, 2.14, 2.16, 2.17]}, "bader_charge_e": -1.6, "largest_move_of_a_film_atom_Å": 0.41, "strain_energy_of_the_film_without_its_guests_on_the_structures_mesh_eV": 1.05, "wavenumbers_cm-1": "388 427 780", "it_and_its_neighbours_Å": "N 0.00 0.00 -3.20; Al 1.22 0.43 -4.48; Al -1.18 -0.42 -1.87; Rh 0.48 1.83 -2.20; Rh 1.53 -1.12 -2.19; Rh -0.44 -1.80 -4.31; Rh -1.48 1.12 -4.31"}}}, "barriers": {"rates": "By transition-state theory for one atom, at kT/h over the highest in free energy of the top and the two states, with no tunnelling or count of equivalent paths. Only that atom vibrates, harmonically and as in rev-vdW-DF2, with modes under 50 cm⁻¹ raised to that. At a top it has the two modes across its own motion.", "°C": [200, 300, 400], "from the face to the shallow state": {"route": "PET-MAD's route has 1 saddle. DFT tried the tops of 2 routes.", "inward": {"barrier_eV": {"rev-vdW-DF2": 1.72, "RPBE": 1.84, "BEEF-vdW": 1.9, "r²SCAN+rVV10": 2.06, "range": "0.34 eV, 18% of their mean size"}, "rev-vdW-DF2_zero_point_change_to_the_top_eV": 0.0, "rev-vdW-DF2_prefactor_at_300_°C_per_s": "4.0e+12", "log10_rate_constant_per_s": {"rev-vdW-DF2": [-5.6, -2.5, -0.2], "RPBE": [-7.0, -3.5, -1.1], "BEEF-vdW": [-7.6, -4.1, -1.6], "r²SCAN+rVV10": [-9.4, -5.5, -2.8], "range": [3.8, 3.0, 2.6]}}, "outward": {"barrier_eV": {"rev-vdW-DF2": 0.28, "RPBE": 0.18, "BEEF-vdW": 0.24, "r²SCAN+rVV10": 0.35, "range": "0.17 eV, 65% of their mean size"}, "rev-vdW-DF2_zero_point_change_to_the_top_eV": -0.02, "rev-vdW-DF2_prefactor_at_300_°C_per_s": "6.7e+12", "log10_rate_constant_per_s": {"rev-vdW-DF2": [10.0, 10.5, 10.9], "RPBE": [11.1, 11.4, 11.6], "BEEF-vdW": [10.4, 10.8, 11.2], "r²SCAN+rVV10": [9.2, 9.9, 10.3], "range": [1.9, 1.5, 1.3]}}, "top_in_rev-vdW-DF2": {"depth_Å": -0.1, "height_over_the_clean_face's_outermost_atoms_Å": -0.31, "nearest_neighbours_Å": {"Al": [1.81, 2.06], "Rh": [1.98, 1.98]}, "bader_charge_e": -1.49, "largest_move_of_a_film_atom_Å": 0.65, "strain_energy_of_the_film_without_its_guests_on_the_structures_mesh_eV": 1.26, "wavenumbers_cm-1": "580 665", "it_and_its_neighbours_Å": "N 0.00 0.00 -0.31; Al 1.56 0.53 0.44; Rh -0.35 -1.95 -0.19; Rh -1.51 1.28 -0.19; Al -0.88 -0.32 -2.15"}, "minima_on_its_two_sides_in_rev-vdW-DF2": {"outer": {"is": "on the face", "depth_Å": -1.32, "eV_against_the_top_on_the_structures_mesh": -1.17}, "inner": {"is": "shallow", "depth_Å": 0.68, "eV_against_the_top_on_the_structures_mesh": -0.28}}}, "from the shallow state to the deep state": {"route": "PET-MAD's route has 5 saddles, of which DFT tried the highest 3. DFT tried the tops of 2 routes.", "inward": {"no_single_barrier_or_rate": "In rev-vdW-DF2 on the structures' mesh, the route passes a minimum 1.46 eV under this state, at a depth of -1.0 Å, from which it has to climb 2.70 eV. That minimum would hold the atom, and the top's height wouldn't give the time that this way takes.", "top_over_this_state_eV": {"rev-vdW-DF2": 1.2, "RPBE": 1.05, "BEEF-vdW": 1.08, "r²SCAN+rVV10": 1.33, "range": "0.28 eV, 24% of their mean size"}}, "outward": {"no_single_barrier_or_rate": "In rev-vdW-DF2 on the structures' mesh, the route passes a minimum 2.32 eV under this state, at a depth of -1.0 Å, from which it has to climb 1.74 eV. That minimum would hold the atom, and the top's height wouldn't give the time that this way takes.", "top_over_this_state_eV": {"rev-vdW-DF2": 0.35, "RPBE": 0.29, "BEEF-vdW": 0.31, "r²SCAN+rVV10": 0.41, "range": "0.12 eV, 35% of their mean size"}}, "top_in_rev-vdW-DF2": {"depth_Å": 2.59, "height_over_the_clean_face's_outermost_atoms_Å": -2.75, "nearest_neighbours_Å": {"Al": [1.85, 1.85], "Rh": [1.99, 2.0]}, "bader_charge_e": -1.65, "largest_move_of_a_film_atom_Å": 0.48, "strain_energy_of_the_film_without_its_guests_on_the_structures_mesh_eV": 1.52, "wavenumbers_cm-1": "620 653", "it_and_its_neighbours_Å": "N 0.00 0.00 -2.75; Al 1.07 -1.34 -2.05; Al -0.01 1.71 -2.05; Rh 0.74 0.26 -4.58; Rh -1.72 -0.60 -1.94"}, "minima_on_its_two_sides_in_rev-vdW-DF2": {"outer": {"is": "shallow", "depth_Å": 1.88, "eV_against_the_top_on_the_structures_mesh": -0.47}, "inner": {"is": "deep", "depth_Å": 2.96, "eV_against_the_top_on_the_structures_mesh": -0.17}}}}, "run_times": ["rev-vdW-DF2 single points on a crystal at several volumes in VASP (2 atoms): 419 s on 16 vCPUs (AMD EPYC).", "RPBE single points on a crystal at several volumes in VASP (2 atoms): 27 s on 16 vCPUs (AMD EPYC).", "BEEF-vdW single points on a crystal at several volumes in VASP (2 atoms): 402 s on 16 vCPUs (AMD EPYC).", "r²SCAN+rVV10 single points on a crystal at several volumes in VASP (2 atoms): 111 s on 16 vCPUs (AMD EPYC).", "a search with the learned potential PET-MAD, 6 runs (72 to 73 atoms): 18 to 1,411 s each on 16 vCPUs (AMD EPYC, Intel Xeon).", "rev-vdW-DF2 relaxation of a slab in VASP, with the learned potential PET-MAD choosing the steps, 11 runs (72 to 73 atoms): 827 to 3,264 s each on 16 vCPUs (AMD EPYC).", "rev-vdW-DF2 single point on a slab in VASP, with Bader's charges by critic2, 6 runs (72 to 73 atoms): 408 to 1,022 s each on 16 vCPUs (AMD EPYC).", "RPBE, BEEF-vdW and r²SCAN+rVV10 single points on a slab in VASP, 6 runs (72 to 73 atoms): 1,915 to 4,459 s each on 16 vCPUs (AMD EPYC, Intel Xeon).", "rev-vdW-DF2 test for spin in VASP (72 atoms): 9,857 s on 16 vCPUs (AMD EPYC).", "rev-vdW-DF2 test for spin, force constants of a guest, and single point without it in VASP, 5 runs (73 atoms): 3,047 to 12,499 s each on 16 vCPUs (AMD EPYC).", "rev-vdW-DF2 search for a saddle in VASP, with the learned potential PET-MAD choosing the steps, 6 runs (73 atoms): 1,976 to 3,812 s each on 16 vCPUs (AMD EPYC, Intel Xeon).", "rev-vdW-DF2 relaxations from a saddle's two sides in VASP, with the learned potential PET-MAD choosing the steps, 2 runs (73 atoms): 2,192 to 2,254 s each on 16 vCPUs (AMD EPYC, Intel Xeon).", "rev-vdW-DF2 band between two minima in VASP, with the learned potential PET-MAD choosing the steps (73 atoms): 9,416 s on 32 vCPUs (AMD EPYC).", "rev-vdW-DF2 relaxation of a molecule, and its single points in four functionals, in VASP, 2 runs (2 to 4 atoms): 132 to 197 s each on 16 vCPUs (AMD EPYC, Intel Xeon)."]}